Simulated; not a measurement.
{"formula": "Na5CoO4", "space_group": "Pbca", "property": "Bader charges", "method": {"name": "r²SCAN+U (U = 2.3 eV on Co), with Bader's analysis of the density", "program": "our DFT code", "known_error": "In our tests on over 100 crystals, our DFT code's and VASP's mean charges of an element differed by 0.01 e in the median, and by about 0.3 e at most, in perchlorates, where our DFT code's match a calculation with all the electrons."}, "notes": ["A Bader charge is not an oxidation state: in a salt it's usually smaller, and in an alloy it also counts how the atoms share the space.", "Our own script averages the atoms' charges, and gives any maximum of the density on a bond between two like atoms of a non-metal or metalloid to those atoms.", "The remaining notes are on the crystal's structure and ground state.", "In our tests on oxides, the gap in r²SCAN with a U missed measured ones by 0.5 eV on average, and was about as often too wide as too narrow.", "r²SCAN+U can choose the wrong magnetic order, or give one to a crystal that really has none."], "values": {"mean_charges_e": {"Na": 0.85, "Co": 1.45, "O": -1.43}, "mean_basin_volumes_Å3": {"Na": 9.0, "Co": 10.0, "O": 20.0}}, "structure": {"cell": {"a": 5.924, "b": 17.776, "c": 10.278}, "sites": [["Na", "8c", 0.0799, 0.1402, 0.1998], ["Na", "8c", 0.0765, 0.065, 0.9374], ["Na", "8c", 0.0833, 0.5017, 0.1603], ["Na", "8c", 0.1046, 0.6714, 0.8267], ["Na", "8c", 0.1034, 0.7478, 0.5785], ["Co", "8c", 0.1738, 0.1229, 0.4597], ["O", "8c", 0.1404, 0.6206, 0.0432], ["O", "8c", 0.1892, 0.5469, 0.3651], ["O", "8c", 0.2347, 0.7115, 0.3707], ["O", "8c", 0.2431, 0.6244, 0.6373]], "relaxed_in": "r²SCAN+U (U = 2.3 eV on Co)", "starting_structure": "a measured one from the Crystallography Open Database"}, "ground_state": {"method": "r²SCAN+U", "program": "our DFT code", "energy_above_hull_meV_per_atom": 1, "magnetic_order": "antiferromagnetic"}, "run_times": {"this_property": ["Our DFT code, r²SCAN+U single point with Bader charges (80 atoms, 40 k-points, spin-polarised): 13 min on 16 vCPUs (Intel Xeon)."]}}